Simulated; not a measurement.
{"formula": "CaAgP", "space_group": "P-62m", "property": "point defect", "of": {"defect": "O on P's site", "site": ["P", "2d", "1/3", "2/3", 0.5]}, "method": {"name": "HSE06 supercell at one k-point, with the atoms held where r²SCAN left them after a search in PBEsol, and corrected for its size", "program": "VASP 6.6.1, with our DFT code for the band gap and the permittivities, and pydefect 0.10.1 for the correction", "known_error": "Twenty donors' levels were 0.13 eV from measured ones on average, but the eight deeper than 0.1 eV were 0.3 off and the worst 1.2; those tests had no host whose gap r²SCAN closes."}, "notes": ["Charges from +1 to −3 were calculated, in a supercell of 54 atoms whose images lie 10.9 Å apart. There, at one mean-value k-point, away from Γ, VASP relaxed 22 defect structures with PBEsol, and then, with r²SCAN, the best at each charge that the defect held. A relaxation stops, often at its first step in the second functional, once it is predicted to gain under 4 meV more in the first or 8 meV in the second, and that gain is counted. One that runs out of steps may have up to 50 meV left. The size correction (after Kumagai and Oba) uses a static permittivity of 18 to 25 by axis, from our DFT code's perturbation theory with r²SCAN. That functional gives this crystal next to no gap, so the permittivity is a rough one, from a coarse k-mesh that avoids the points of high symmetry. Of two sites it is on the one that is lowest at a charge of +1, by 0.12 eV in PBEsol. Its other charges were started only there, and on another site its levels may differ.", "A shallow level's depth isn't the hybrid's own, since the model takes its mass and permittivity from the study in r²SCAN."], "caution": "Some of these results are doubtful; see the notes after them.", "structure": {"cell": {"a": 7.031, "c": 4.184}, "sites": [["Ca", "3f", 0.4119, 0, 0], ["Ag", "3g", 0.7482, 0, 0.5], ["P", "1a", 0, 0, 0], ["P", "2d", "1/3", "2/3", 0.5]], "relaxed_in": "r²SCAN", "starting_structure": "a measured one from the Crystallography Open Database"}, "values": {"host_band_gap_eV": 0.15, "stable_charges": [1, 0], "transition_levels": [{"charges": "+1/0", "above_valence_band_eV": 0.15, "below_conduction_band_eV": 0.0, "kind": "shallow donor"}]}, "ground_state": {"method": "r²SCAN", "program": "our DFT code", "energy_above_hull_meV_per_atom": 0, "magnetic_order": "none"}, "notes_on_the_results": {"notes": ["VASP then ran HSE06 on two of the defect's structures and on the perfect cell, with the atoms held. Those are the states that were stable in r²SCAN or might become so, and the hybrid hasn't tested any other charge. The valence-band top is the perfect cell's highest level, moved by r²SCAN's step from its k-point to the true top, and the gap of 0.2 eV is HSE06's by our DFT code.", "As the Fermi level rises through the gap, the defect's charge goes from +1 to 0. (+1/0) is shallow: no deeper state of its electron was found, and a hydrogen-like model with a calculated band mass of 0.18 free-electron masses binds it by under 0.01 eV. No negative state was found to be stable in the gap.", "Counting from the valence-band top, the study from r²SCAN's energies, in the same gap, has (+1/0) shallow, under 0.01 eV from the conduction-band bottom by a hydrogen-like model.", "At a charge of +1, it has 3 Ca at 2.28 Å, where P had 3 Ag at 2.68 Å and 6 Ca at 2.98 Å (of which 3 Ca are now 3.63 Å away and 3 Ag are now 3.08 Å away), and lies 0.8 Å off the site.", "With so narrow a gap in r²SCAN the bands are far from parabolic, so the band mass is rough, and so is a shallow level's depth. Only the nearest neighbours are listed, so longer bonds may be left out.", "In r²SCAN the crystal's bands meet or nearly do, so its step to the valence-band top is rough.", "The remaining notes are on the crystal's structure and ground state.", "The ground state's bands, in r²SCAN, touch or overlap only slightly, and that functional can close a real gap."]}, "run_times": {"this_property": ["Our DFT code, r²SCAN single point (9 atoms, 96 k-points): 9 s on 4 vCPUs (AMD EPYC).", "Our DFT code, HSE06 single point with band energies, 3 runs (9 atoms, 112 k-points): from 54 s (bands at 1 k-point) to 71 s (bands at 3 k-points) on 16 vCPUs (AMD EPYC), summing to 3.1 min.", "Our DFT code, r²SCAN single point with band energies (9 atoms, 112 k-points, bands at 4 k-points): 10 s on 4 vCPUs (AMD EPYC).", "Our DFT code, r²SCAN DFPT permittivity and Born charges with their ground state (9 atoms, 54 k-points): 4.7 min on 4 vCPUs (AMD EPYC).", "Our DFT code, r²SCAN DFPT Γ-point phonons with their ground state (9 atoms, 54 k-points): 16 min on 4 vCPUs (AMD EPYC).", "pydefect, finite-size charge corrections, 27 runs: 2 to 3 s each on 4 vCPUs, summing to 63 s.", "Its runs, timed or not, include those on the perfect crystal, and the semilocal search for the defect's structures."]}}